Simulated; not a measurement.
{"title": "On β-ZrF₄(100) with one added ZrF₄ unit, one Zr atom takes 1 HCOO in exchange for the surface's halide", "sort": "ligand exchange", "process": "A model of a step in thermal atomic layer etching. Materials and reagents are varied systematically, so this pair needn't be a known or workable etch.", "surface": "β-ZrF₄(100) with one added ZrF₄ unit. The reacting atom is the added Zr. As prepared it has 6 F as neighbours, of which 2 F are terminal. But the starting surface here is a rebuilt form that a search found, 0.06 eV below the prepared one in r²SCAN+rVV10, in which the Zr atom has 6 F as neighbours.", "notation": "Each energy is that of its equation's right side less the left, so it's negative where energy is released. What isn't in square brackets is a gas.", "series": [{"series": "On fluorides and fluorinated surfaces, a metal atom takes 1 HCOO in exchange for the surface's halide", "what_changes": "the surface", "here": "β-ZrF₄(100) with one added ZrF₄ unit"}, {"series": "On surfaces of ZrF₄, a metal atom takes 1 HCOO in exchange for the surface's halide", "what_changes": "the face or the site", "here": "β-ZrF₄(100) with one added ZrF₄ unit"}, {"series": "On β-ZrF₄(100) with one added ZrF₄ unit, one Zr atom takes 1 of an anionic ligand in exchange for the surface's halide", "what_changes": "the ligand", "here": "HCOO"}, {"series": "On β-ZrF₄(100) with one added ZrF₄ unit, one Zr atom takes one HCOO after another", "what_changes": "their number", "here": 1}], "method": {"slab": "The slab was cut from the crystal, at r²SCAN+rVV10's lattice, as a stoichiometric and nonpolar one whose ending the learned potential PET-MAD chose. Both its sides were relaxed in r²SCAN+rVV10 before its lowest atoms were held. One formula unit was then put on top, in the lowest place that the potential found, as a model of a rough surface. A search with that potential then led to a lower form of its top, which DFT confirmed and relaxed. For this record DFT relaxed all but the 54 held atoms of the slab's 165 (Zr₃₃F₁₃₂), in a periodic cell of 12.59 by 12.59 Å at 75° (1.54 nm²) that is 35 Å high.", "dft": "Plane-wave PAW DFT in our DFT code, with a cutoff of 570 eV (around which the plane waves fade out), the Γ point alone, Gaussian smearing of 0.02 eV and a dipole correction. Each gas is one molecule in a box, at the same cutoff. Structures were converged on r²SCAN+rVV10's own forces, to 0.03 eV/Å unless a doubt says otherwise, by our optimiser, in which a learned potential only chooses the next point. Each energy is then a single point with a search for lower electronic states, magnetic ones included. The values in HSE06-D3(BJ), rev-vdW-DF2, RPBE and ωB97M-V are such single points on r²SCAN+rVV10's structures, and not those methods' own minima or saddles. RPBE has no dispersion term, so can put a state that dispersion binds, as it does a large adsorbed molecule, far too high.", "search": "Each changed surface was searched with the potential PET-MAD-S 1.6, learned from r²SCAN without spin, with D3(BJ) added, in 192 to 480 relaxations from random starts, short hot dynamics, ligands placed anew and hops of anions. Only forms in which every ligand is whole and bonded to the reacting atom, and no other metal atom has moved by over 1.6 Å, were counted. Those counts include a deeper search, from new starts and with more moves of anions, for the surface without its Zr atom and 4 F. The vacancy was also searched without the limit on moves, which gained 0.1 eV at most. More starts were then made from these states' forms and their relatives' (with other ligands, or more or fewer, on this slab or a like one), and most were first relaxed and ranked with a second learned potential. Such a start led DFT to the given form of [the starting surface] and [the surface with 1 HCOO on its Zr atom and 1 F fewer]. This record's counts and times leave out that ranking, and the starts that weren't kept. Molecules' shapes and spins were searched with the learned potential OrbMol-v2. DFT relaxed the lowest one or few of each, and its own lowest is given. A lower form may exist.", "crystal": "The bulk crystal is ZrF₄ in the space group C2/c, relaxed in r²SCAN+rVV10, with a 3×3×4 mesh of k-points."}, "known_errors": ["This sort missed our check against the temperatures at which chlorosilanes and TiCl₄ begin to etch fluoride powders, which tests only an order. Over 17 cases, the energy of an atom's whole removal from one flat face in r²SCAN+rVV10 put 28 of 38 like pairs (74%) in the measured order, where the mark was 75% and chance gives 50%. Those cases rest on seven slabs, and no other ligand or sort of surface was tested.", "A search with twice the effort and another seed led DFT to a form of one of the changed surfaces over 0.1 eV lower in 11 of 46 repeated cases (by up to 1.33 eV). Those repeats were made without any deeper search. On halides, slabs with 1.5 to 2.1 times the atoms changed 12 cases' energies by 0.076 eV on average (2.1% of their mean size), and by at most 0.22. VASP, on the same structures and where it found the same total moments, changed 26 cases' energies by 0.035 eV on average (1.3% of their mean size), and by at most 0.18. A finer k-mesh changed 24 cases' energies by 0.007 eV on average (0.2% of their mean size), and by at most 0.08.", "With two or more ligands on the atom, one search alone can miss a far lower form. ", "Molecules and crystals passed our check of the changes between like cases, against measured or tabulated enthalpies, which include the vibrations that these energies lack. r²SCAN+rVV10's mean errors, with their shares of the enthalpies' mean size, were 0.17 eV (5%) for 19 sublimations of halides, 0.10 eV (9%) for 13 gaseous dimers and adducts, 0.31 eV (33%) for 9 gas reactions that each exchange two to four F for Cl (half of it from InF₃ alone) and 0.33 eV (35%) for 4 reactions that form gaseous acetylacetonates. In the first two groups its values mostly lie above the enthalpies. On r²SCAN+rVV10's structures the four shares were 4, 8, 50 and 52% in HSE06-D3(BJ); 11, 10, 39 and 46% in rev-vdW-DF2; 43, 42, 41 and 53% in RPBE; 4, 5, 35 and 24% in ωB97M-V.", "Energies are electronic ones, extrapolated to no smearing, with no zero-point, thermal or entropy terms and no spin–orbit coupling. They hold for this slab and coverage, and the slab's size wasn't varied for this case.", "These are differences between minima. No barrier was calculated, nor any decomposition of the ligands, and each gas is the one written molecule, though some would condense or form larger ones."], "values": [{"quantity": "energy to take up the last ligand from its acid", "definition": "[the starting surface] + HCOOH → [the surface with 1 HCOO on its Zr atom and 1 F fewer] + HF", "eV": {"r²SCAN+rVV10": -0.52, "HSE06-D3(BJ)": -0.45, "rev-vdW-DF2": -0.36, "RPBE": 0.23, "ωB97M-V": -0.56}, "agreement": "The 4 methods with dispersion agree on the sign, and span 0.20 eV, or 38% of r²SCAN+rVV10's value. RPBE, without dispersion, has the opposite sign to r²SCAN+rVV10."}, {"quantity": "energy for the atom to leave with its ligands", "definition": "[the surface with 1 HCOO on its Zr atom and 1 F fewer] → [the surface without its Zr atom and 4 F] + ZrF₃(HCOO)", "eV": {"r²SCAN+rVV10": 2.83, "HSE06-D3(BJ)": 2.22, "rev-vdW-DF2": 1.85, "RPBE": -0.66, "ωB97M-V": 2.88}, "agreement": "The 4 methods with dispersion agree on the sign, and span 1.03 eV, or 36% of r²SCAN+rVV10's value. RPBE, without dispersion, has the opposite sign to r²SCAN+rVV10."}, {"quantity": "energy for the atom to leave as its plain halide", "definition": "[the starting surface] → [the surface without its Zr atom and 4 F] + ZrF₄", "eV": {"r²SCAN+rVV10": 2.1, "HSE06-D3(BJ)": 1.54, "rev-vdW-DF2": 1.21, "RPBE": -0.87, "ωB97M-V": 2.12}, "agreement": "The 4 methods with dispersion agree on the sign, and span 0.91 eV, or 43% of r²SCAN+rVV10's value. RPBE, without dispersion, has the opposite sign to r²SCAN+rVV10."}, {"quantity": "energy of the whole removal from this site", "definition": "[the starting surface] + HCOOH → [the surface without its Zr atom and 4 F] + ZrF₃(HCOO) + HF", "eV": {"r²SCAN+rVV10": 2.31, "HSE06-D3(BJ)": 1.77, "rev-vdW-DF2": 1.5, "RPBE": -0.43, "ωB97M-V": 2.32}, "agreement": "The 4 methods with dispersion agree on the sign, and span 0.82 eV, or 35% of r²SCAN+rVV10's value. RPBE, without dispersion, has the opposite sign to r²SCAN+rVV10."}, {"quantity": "energy of the whole removal from the bulk crystal", "definition": "[one Zr atom's share of the bulk crystal] + HCOOH → ZrF₃(HCOO) + HF", "eV": {"r²SCAN+rVV10": 2.8, "HSE06-D3(BJ)": 2.52, "rev-vdW-DF2": 2.18, "RPBE": 0.81, "ωB97M-V": 2.83}, "agreement": "The 4 methods with dispersion agree on the sign, and span 0.65 eV, or 23% of r²SCAN+rVV10's value. RPBE, without dispersion, has the same sign as r²SCAN+rVV10."}], "notes": ["HSE06-D3(BJ), rev-vdW-DF2 and above all RPBE put the prepared surface below the rebuilt one, which shifts their values wherever only one side is rebuilt."], "states": {"about": "All of these are r²SCAN+rVV10's, unless a key names another method. An atom's number is its place in the cell, and a bonded neighbour is any atom within about 1.3 times the sum of the covalent radii. A slab's gap and edges are those of the whole thin slab at its k-points, surface states and underside included, so they aren't the material's own. Where a molecule has no bound empty level, its LUMO is a state of its box. The dipole is the whole cell's, and is positive where its positive end is on top. Numbers differ from state to state. Positions are those of the reacting atom, its ligands and their bonded neighbours, or of the atoms around a vacancy, with the vacuum along +z.", "each": [{"state": "the starting surface", "formula": "Zr₃₃F₁₃₂", "other_starts_relaxed_by_dft_lie_higher_by_eV": [0.06], "bonded_neighbours_Å": {"Zr161": "F164 1.88, F146 2.00, F165 2.04, F162 2.07, F141 2.07, F163 2.08"}, "bonds_that_tie_it_to_the_surface_Å": {"Zr161": [2.0, 2.04, 2.07, 2.07, 2.08]}, "bader_charges_e": {"Zr161": 2.88}, "gap_eV": {"r²SCAN+rVV10": 5.35, "HSE06-D3(BJ)": 6.89}, "band_edges_from_the_vacuum_eV": {"r²SCAN+rVV10": {"highest_filled": -10.2, "lowest_empty": -4.84}, "HSE06-D3(BJ)": {"highest_filled": -11.37, "lowest_empty": -4.48}}, "dipole_e_Å": 0.36, "positions_Å": "F141 9.02 8.54 17.37; F146 10.94 7.50 18.76; Zr161 9.47 8.69 19.39; F162 7.69 9.72 19.18; F163 10.50 10.39 18.79; F164 9.75 8.88 21.24; F165 8.31 7.00 19.41"}, {"state": "the surface with 1 HCOO on its Zr atom and 1 F fewer", "formula": "Zr₃₃CHO₂F₁₃₁", "other_starts_relaxed_by_dft_lie_higher_by_eV": [0.16, 0.19, 0.2, 0.27], "bonded_neighbours_Å": {"Zr161": "F162 1.88, F149 2.08, F146 2.10, F164 2.11, F163 2.12, F141 2.20, O167 2.16"}, "bonds_that_tie_it_to_the_surface_Å": {"Zr161": [2.08, 2.1, 2.11, 2.12, 2.2]}, "ligands'_bonds_to_metal_atoms_Å": ["HCOO: O165–Zr26 2.16, O167–Zr161 2.16"], "rise_from_its_starting_place_Å": -0.04, "bader_charges_e": {"Zr161": 2.87, "O165": -1.25, "O167": -1.25, "sum over the ligands": -0.65}, "gap_eV": {"r²SCAN+rVV10": 4.51, "HSE06-D3(BJ)": 5.82}, "band_edges_from_the_vacuum_eV": {"r²SCAN+rVV10": {"highest_filled": -9.22, "lowest_empty": -4.71}, "HSE06-D3(BJ)": {"highest_filled": -10.16, "lowest_empty": -4.34}}, "dipole_e_Å": 0.47, "positions_Å": "Zr26 12.38 7.15 17.06; F141 7.81 9.71 19.02; F146 9.21 8.60 17.30; F149 10.86 7.14 18.53; Zr161 9.72 8.67 19.34; F162 9.18 8.72 21.14; F163 10.41 10.58 18.76; F164 8.40 7.03 19.23; O165 13.28 7.94 18.85; C166 12.88 8.52 19.90; O167 11.70 8.86 20.17; H168 13.65 8.74 20.65"}, {"state": "HCOOH", "formula": "CH₂O₂", "bonded_neighbours_Å": {"H1": "O2 0.97"}, "bader_charges_e": {"H1": 0.59, "O4": -1.21}}, {"state": "HF", "formula": "HF", "bonded_neighbours_Å": {"H1": "F2 0.92"}, "bader_charges_e": {"H1": 0.72, "F2": -0.72}}, {"state": "the surface without its Zr atom and 4 F", "formula": "Zr₃₂F₁₂₈", "other_starts_relaxed_by_dft_lie_higher_by_eV": [0.28], "bonded_neighbours_Å": {"F141": "Zr21 1.88", "F160": "Zr23 1.87", "Zr21": "F141 1.88, F142 1.91, F114 2.12, F111 2.14, F127 2.17, F110 2.21, F128 2.25", "Zr30": "F147 1.87, F128 2.02, F117 2.04, F134 2.04, F139 2.05, F109 2.12", "Zr26": "F148 1.87, F118 2.07, F122 2.08, F120 2.08, F125 2.10, F126 2.15, F121 2.20", "Zr22": "8 F at 2.07 to 2.14"}, "gap_eV": {"r²SCAN+rVV10": 5.56, "HSE06-D3(BJ)": 7.06}, "dipole_e_Å": 0.02, "positions_Å": "Zr21 5.99 9.62 17.95; Zr22 8.85 8.41 15.14; Zr26 12.36 7.21 17.04; Zr30 7.30 5.73 17.91; F141 6.92 10.15 19.50; F160 11.33 11.30 18.92"}, {"state": "ZrF₃(HCOO)", "formula": "ZrCHO₂F₃", "bonded_neighbours_Å": {"Zr1": "F4 1.89, F2 1.89, F3 1.90, O5 2.20, O7 2.25, C6 2.57"}, "bader_charges_e": {"Zr1": 2.74, "F2": -0.68, "F3": -0.69, "F4": -0.68, "O5": -1.24, "O7": -1.24}, "homo_lumo_gap_eV": {"r²SCAN+rVV10": 6.07, "HSE06-D3(BJ)": 7.46}, "positions_Å": "Zr1 8.88 9.13 7.71; F2 8.19 10.62 6.76; F3 9.30 9.86 9.42; F4 10.55 8.53 7.06; O5 7.53 7.74 8.75; C6 7.18 7.20 7.66; O7 7.66 7.62 6.57; H8 6.46 6.38 7.67"}, {"state": "ZrF₄", "formula": "ZrF₄", "bonded_neighbours_Å": {"Zr1": "F5 1.90, F3 1.90, F2 1.90, F4 1.90"}, "bader_charges_e": {"Zr1": 2.75, "F5": -0.69}}]}, "run_times": ["r²SCAN+rVV10 relaxation in our DFT code, with the learned potential PET-MAD choosing the steps, 11 runs (160 to 168 atoms): 61 to 325 s each on 16 vCPUs (AMD EPYC, AMD EPYC 9755, Intel Xeon).", "r²SCAN+rVV10 single point in our DFT code, with a search for lower electronic states, 11 runs (160 to 168 atoms): 142 to 417 s each on 16 vCPUs (AMD EPYC, AMD EPYC 9755, Intel Xeon).", "search for low forms with the learned potential PET-MAD and D3(BJ), 5 runs (160 to 168 atoms): 2,609 to 4,687 s each on 16 vCPUs (AMD EPYC, Intel Xeon).", "search for low forms with the learned potential PET-MAD and D3(BJ) (165 atoms): 3,458 s on 32 vCPUs (AMD EPYC).", "rev-vdW-DF2 single point in our DFT code, with a search for lower electronic states, 4 runs (160 to 168 atoms): 96 to 193 s each on 16 vCPUs (AMD EPYC, AMD EPYC 9755).", "RPBE single point in our DFT code, with a search for lower electronic states, 4 runs (160 to 168 atoms): 77 to 159 s each on 16 vCPUs (AMD EPYC, AMD EPYC 9755).", "HSE06-D3(BJ) single point in our DFT code, with a search for lower electronic states, 2 runs (165 to 168 atoms): 23 to 26 s each on one H100.", "ωB97M-V single point in our DFT code, with a search for lower electronic states, 2 runs (165 to 168 atoms): 79 to 91 s each on one H100.", "search for a molecule's low forms with the learned potential OrbMol-v2, 4 runs (2 to 8 atoms): 11 to 20 s each on 8 vCPUs (AMD EPYC, Intel Xeon).", "r²SCAN+rVV10 relaxation of a molecule in our DFT code, with the learned potential OrbMol-v2 choosing the steps, 4 runs (2 to 8 atoms): 12 to 23 s each on 16 vCPUs (AMD EPYC).", "r²SCAN+rVV10 single point of a molecule in our DFT code, with a search for lower electronic states, 4 runs (2 to 8 atoms): 32 to 150 s each on 8 vCPUs (AMD EPYC, Intel Xeon).", "rev-vdW-DF2 single point of a molecule in our DFT code, with a search for lower electronic states, 4 runs (2 to 8 atoms): 18 to 57 s each on 8 vCPUs (AMD EPYC, Intel Xeon).", "RPBE single point of a molecule in our DFT code, with a search for lower electronic states, 4 runs (2 to 8 atoms): 9 to 31 s each on 8 vCPUs (AMD EPYC, Intel Xeon).", "HSE06-D3(BJ) single point of a molecule in our DFT code, with a search for lower electronic states, 2 runs (2 to 5 atoms): 19 to 28 s each on 8 vCPUs (AMD EPYC).", "ωB97M-V single point of a molecule in our DFT code, with a search for lower electronic states, 2 runs (2 to 5 atoms): 66 to 72 s each on 8 vCPUs (AMD EPYC).", "HSE06-D3(BJ) single point in our DFT code, with a search for lower electronic states, 2 runs (160 atoms): 21 to 22 s each on one H200.", "ωB97M-V single point in our DFT code, with a search for lower electronic states, 2 runs (160 atoms): 59 to 61 s each on one H200.", "HSE06-D3(BJ) single point of a molecule in our DFT code, with a search for lower electronic states (8 atoms): 54 s on 16 vCPUs (Intel Xeon).", "ωB97M-V single point of a molecule in our DFT code, with a search for lower electronic states (8 atoms): 166 s on 16 vCPUs (Intel Xeon).", "HSE06-D3(BJ) single point of a molecule in our DFT code, with a search for lower electronic states (5 atoms): 12 s on one H200.", "ωB97M-V single point of a molecule in our DFT code, with a search for lower electronic states (5 atoms): 14 s on one H200.", "r²SCAN+rVV10 single point of the bulk crystal in our DFT code, with a search for lower electronic states (30 atoms): 18 s on 16 vCPUs (AMD EPYC).", "rev-vdW-DF2 single point of the bulk crystal in our DFT code, with a search for lower electronic states (30 atoms): 11 s on 16 vCPUs (AMD EPYC).", "RPBE single point of the bulk crystal in our DFT code, with a search for lower electronic states (30 atoms): 10 s on 16 vCPUs (AMD EPYC).", "HSE06-D3(BJ) single point of the bulk crystal in our DFT code, with a search for lower electronic states (30 atoms): 23 s on one H200.", "ωB97M-V single point of the bulk crystal in our DFT code, with a search for lower electronic states (30 atoms): 36 s on one H200."]}